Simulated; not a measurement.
{"formula": "LiAgPuBr6", "space_group": "P-31c", "property": "orbital make-up of the electronic states", "method": {"name": "r²SCAN+U (U = 1 eV on Pu), with Löwdin's projections of the states", "program": "dft", "known_error": "We haven't tested it with a U on an f shell, and without a U another choice of orbitals often changes a share by 10 to 60% of itself, and typically moves a centre by 0.1 eV, or by 0.3 for an early metal's d and 0.7 for a metal's p."}, "notes": ["The DFT code projects the states on free atoms' orbitals, made orthogonal by Löwdin's method, and our own script averages over energy, so counts and shares are approximate.", "A shell's centre is the mean energy of the middle 80% of its filled states, over all its element's atoms, and its marks are the means around their 10% and 90% points. Its count includes its share of the bonds, so a formally empty shell has one too.", "Energies are from the valence-band top, and states are counted down to −12 eV, or −17 for Pu 6d and Br 4p. A shell may have gaps between its marks, so its centre is a mean and needn't be a level. Weight in a distant band can pull a mark far out, and the centre too.", "The U lowers the filled states of the shell that it acts on and raises the empty ones, so these figures depend on its size.", "In reality the 5f states of Pu are much changed by spin–orbit coupling and by correlation, which are left out, so their figures are only a rough guide.", "The shares of the highest filled and the lowest empty state are means over any states that are degenerate with them. Those within 0.3 eV can differ, since a flatter band nearby can outweigh that state.", "The rest of the states lies in shells that aren't named, such as most elements' outer s, or in no orbital, as between the atoms. Most metals' empty p shells aren't projected on, so their neighbours' counts and shares take in part of that weight.", "The d shell of Pu is wide enough to take in part of the neighbours' states, so its weight in the filled states can be too high.", "These states are calculated without spin–orbit coupling, which would split Br 4p.", "The remaining notes are on the crystal's structure and ground state.", "r²SCAN+U can choose the wrong magnetic order, or give one to a crystal that really has none."], "caution": "The crystal's structure or ground state is in some doubt; see the notes after the results.", "values": {"filled_shells": {"Ag 4d": {"electrons_per_atom": 9.9, "centre_eV": -1.92, "lower_mark_eV": -3.2, "upper_mark_eV": -0.4}, "Pu 6d": {"electrons_per_atom": 2.3, "centre_eV": null, "lower_mark_eV": null, "upper_mark_eV": -1.3}, "Pu 5f": {"electrons_per_atom": 4.9, "centre_eV": -2.15, "lower_mark_eV": -2.9, "upper_mark_eV": -0.8}, "Br 4p": {"electrons_per_atom": 5.3, "centre_eV": -1.89, "lower_mark_eV": -3.3, "upper_mark_eV": -0.6}}, "shares_within_0.3_eV_of_the_valence_band_top_percent": {"Br 4p": 58, "Ag 4d": 32, "Pu 5f": 7, "Pu 6d": 1, "the rest": 2}, "shares_within_0.3_eV_of_the_conduction_band_bottom_percent": {"Pu 5f": 81, "Br 4p": 16, "Ag 4d": 1, "the rest": 2}, "shares_of_the_highest_filled_state_percent": {"Br 4p": 54, "Ag 4d": 30, "Pu 5f": 13, "Pu 6d": 1, "the rest": 2}, "shares_of_the_lowest_empty_state_percent": {"Pu 5f": 93, "Br 4p": 5, "the rest": 2}, "other_spins_edge_below_the_valence_band_top_eV": 0.07, "other_spins_edge_above_the_conduction_band_bottom_eV": 1.36, "top_and_bottom_have_opposite_spins": false}, "structure": {"cell": {"a": 6.876, "c": 12.944}, "sites": [["Li", "2c", "1/3", "2/3", 0.25], ["Ag", "2b", 0, 0, 0], ["Pu", "2d", "2/3", "1/3", 0.25], ["Br", "12i", 0.0006, 0.3453, 0.1258]], "relaxed_in": "r²SCAN+U (U = 1 eV on Pu)", "starting_structure": "a calculated one from the Alexandria database"}, "ground_state": {"method": "r²SCAN+U", "program": "dft", "energy_above_hull_meV_per_atom": 16, "magnetic_order": "ferromagnetic", "kind_of_order_is_decided_in_this_method": false}, "notes_on_the_results": {"notes": ["Part of Pu 6d lies far down, among the s bands, which pull its lower mark down to −14.1 eV, and can pull its centre too, which comes out at −4.66 eV, so neither is given as a value.", "The remaining notes are on the crystal's structure and ground state.", "The ground state's moments on plutonium are the spins alone, without the orbital moments that spin–orbit coupling brings. The real moments on plutonium, and their order, may be quite different, or they may vanish.", "The magnetic order is undecided, since the lowest states are too close to rank with confidence.", "The gap depends on the order: in r²SCAN+U and on the same k-points, another state, with opposed spins and no net moment, has a gap that is 0.05 eV wider.", "The electrons with a U may settle in several states, and this is the lowest that a search found in this cell."]}, "run_times": {"this_property": ["r²SCAN+U single point with density of states (18 atoms, 75 k-points, 500-point k-mesh for the density of states, spin-polarised): 64 s on 16 vCPUs (Intel Xeon)."]}}